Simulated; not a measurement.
{"formula": "NbOF3", "space_group": "P-42_1m", "property": "refractive index and optical absorption", "method": {"name": "r²SCAN+rVV10 by independent particles, moved to HSE06's gap, without excitons, local fields, phonons or spin–orbit coupling", "program": "dft", "known_error": "In our tests on 54 crystals with direct gaps over 1.2 eV, it missed the refractive index measured below the gap by 3% on average, while Abbe numbers were about a quarter too high, and absorption near the edge was often only half the measured."}, "notes": ["Local fields would lower the index and the absorption most for light polarised perpendicular to its chains.", "The onsets share the error of HSE06's gap. In our tests on 35 oxides of early transition metals to which it gave over 4 eV, HSE06's gap was always wider than the measured one, mostly an edge of absorption, by 1.0 eV on average.", "The remaining notes are on the crystal's structure and ground state.", "In a wide-gap oxide of Ti, V, Nb, Ta, Mo or W, the gap in r²SCAN+rVV10 is typically 0 to 15% below the measured edge of absorption, by our tests."], "values": {"refractive_index_at_long_wavelengths": 1.8, "electronic_permittivity": 3.25, "refractive_index_at_589_nm": 1.84, "refractive_index_at_589_nm_by_polarisation": {"across c": 1.7, "along c": 2.09}, "birefringence_at_long_wavelengths": 0.344, "birefringence_at_589_nm": 0.385, "abbe_number": 32, "onset_of_direct_absorption_at_1_per_μm_eV": 5.76, "onset_above_band_gap_eV": 0.23, "onset_of_direct_absorption_at_10_per_μm_eV": 5.81, "direct_absorption_at_589_nm_per_μm": 0, "efficiency_of_an_ideal_solar_cell_0.5_μm_thick_by_direct_absorption_percent": 0.0}, "structure": {"cell": {"a": 8.292, "c": 3.85}, "sites": [["Nb", "4e", 0.1462, 0.6462, 0.2062], ["O", "4e", 0.1284, 0.6284, 0.7421], ["F", "4e", 0.3961, 0.8961, 0.7545], ["F", "8f", 0.1341, 0.1221, 0.7513]], "relaxed_in": "r²SCAN+rVV10", "starting_structure": "a calculated one from the Open Quantum Materials Database"}, "ground_state": {"method": "r²SCAN+rVV10", "program": "dft", "energy_above_hull_meV_per_atom": 61, "magnetic_order": "none"}, "notes_on_the_results": {"notes": ["Every transition is moved up by 1.11 eV, which makes the least direct gap 5.61 eV, as in HSE06. The band gap in HSE06 is 5.54 eV, and without phonons nothing is absorbed between the two.", "The transition across r²SCAN+rVV10's least direct gap, at Γ, is weak: its Kane energy 2|p|²/m is 0.01 eV, as a mean over polarisations (0.02 across c and 0.00 along c). That is summed over the 2 transitions within about 0.03 eV of the lowest. The first transition at that point whose mean Kane energy is 1 eV or more lies 0.22 eV higher.", "Some polarisation reaches 1 per μm at 5.69 eV, and at 5.98 eV all of them do, a spread of 0.29 eV. By axis, it is first reached at 5.98 eV across c and 5.69 eV along c.", "Up to 13 eV, the mean ε₂, smoothed by 0.1 eV, has 6 peaks, of which the lowest in energy and the most prominent are 5.2 at 6.0 eV, 3.9 at 8.1 eV, 3.0 at 9.6 eV and 3.6 at 11.5 eV.", "The remaining notes are on the crystal's structure and ground state.", "The crystal lies 61 meV per atom above another structure of this formula, one from our own calculations in space group Cmcm."]}, "run_times": {"this_property": ["HSE06 single point with band energies (20 atoms, 45 k-points, bands at 6 k-points): 31 s on 16 vCPUs (Intel Xeon).", "r²SCAN+rVV10 single point with independent-particle optics (20 atoms, 72 k-points, 36-point k-mesh for the optics, 158 bands, k·p interpolation between the k-points): 97 s on 4 vCPUs (Intel Xeon).", "r²SCAN+rVV10 single point with independent-particle optics (20 atoms, 72 k-points, 1 k-point for the optics, 58 empty bands): 44 s on 4 vCPUs (Intel Xeon).", "Together these used 18 vCPU-minutes."]}}